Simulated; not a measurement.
{"formula": "TiMnNi2Pt2Al2", "space_group": "P-4m2", "property": "Bader charges", "method": {"name": "r²SCAN, with Bader's analysis of the density", "program": "our DFT code", "known_error": "In our tests on over 100 crystals, our DFT code's and VASP's mean charges of an element differed by 0.01 e in the median, and by about 0.3 e at most, in perchlorates, where our DFT code's match a calculation with all the electrons."}, "notes": ["Sites are numbered by element in the order of the structure's list, and are given only where an element's atoms differ by 0.05 e or more.", "A Bader charge is not an oxidation state: in a salt it's usually smaller, and in an alloy it also counts how the atoms share the space.", "Our own script averages the atoms' charges, and gives any maximum of the density on a bond between two like atoms of a non-metal or metalloid to those atoms.", "Electrons between the atoms, as in an electride, count as an atom's unless the density has a maximum there.", "The values leave out spin–orbit coupling.", "The remaining notes are on the crystal's structure and ground state.", "r²SCAN can give a metal moments that are too large, or that the real one lacks, and can choose the wrong order."], "caution": "The crystal's structure or ground state is in some doubt; see the notes after the results.", "values": {"mean_charges_e": {"Ti": 1.52, "Mn": 0.83, "Ni": -0.63, "Pt": -2.4, "Al": 1.85}, "charges_of_unlike_sites_e": {"Al1": 1.96, "Al2": 1.74}, "mean_basin_volumes_Å3": {"Ti": 9.0, "Mn": 10.5, "Ni": 14.4, "Pt": 24.4, "Al": 6.3}}, "structure": {"cell": {"a": 4.387, "c": 5.699}, "sites": [["Ti", "1a", 0, 0, 0], ["Mn", "1c", 0.5, 0.5, 0.5], ["Ni", "2g", 0, 0.5, 0.2544], ["Pt", "2g", 0, 0.5, 0.7578], ["Al", "1b", 0.5, 0.5, 0], ["Al", "1d", 0, 0, 0.5]], "relaxed_in": "r²SCAN", "starting_structure": "a calculated one from the Open Quantum Materials Database"}, "ground_state": {"method": "r²SCAN", "program": "our DFT code", "energy_above_hull_meV_per_atom": 24, "magnetic_order": "ferromagnetic", "kind_of_order_is_decided_in_this_method": false}, "notes_on_the_results": {"notes": ["The remaining notes are on the crystal's structure and ground state.", "The magnetic order is undecided, since the lowest states are too close to rank with confidence."]}, "run_times": {"this_property": ["Our DFT code, r²SCAN single point with Bader charges (8 atoms, 1,024 k-points, spin-polarised): 2.8 min on 4 vCPUs (AMD EPYC)."]}}